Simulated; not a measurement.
{"formula": "CuMnSe2", "space_group": "P-4m2", "property": "plasma frequency and Fermi velocity", "method": {"name": "r²SCAN", "program": "The DFT code and BoltzTraP2 26.3.1", "known_error": "In our tests on 28 metals, its plasma frequencies missed the measured ones by 13% in the median and were mostly too high, most of all in the magnets Fe and FeSn, at 1.7 and 2.6 times the measured."}, "notes": ["BoltzTraP2 interpolated the bands from 531 irreducible k-points. The sums over the Fermi surface are at 300 K, without spin–orbit coupling. The plasma frequency is Drude's, unscreened. All electrons are taken to have one mean free path λ, which isn't calculated. Correlations that make electrons heavier are left out.", "These are the figures of the magnetic order that is given, and can change much with that order.", "The remaining notes are on the crystal's structure and ground state.", "Without a U, r²SCAN can turn an insulating sulfide or selenide with moments into a metal, as r²SCAN did GaV₄S₈ in our tests, though most such metals had no gap in HSE06 either.", "r²SCAN can give a metal moments that are too large, or that the real one lacks, and can choose the wrong order."], "caution": "The crystal's structure or ground state is in some doubt; see the notes after the results.", "values": {"plasma_frequency_eV": 3.47, "rms_fermi_velocity_1e5_m_per_s": 4.87, "resistivity_times_mean_free_path_1e-16_ohm_m2": 21.5, "lowest_plasma_frequency_eV": 3.19, "highest_plasma_frequency_eV": 3.59, "resistivity_times_mean_free_path_along_best_axis_1e-16_ohm_m2": 20.0, "resistivity_times_mean_free_path_along_worst_axis_1e-16_ohm_m2": 25.0, "spin_polarisation_of_current_percent": 100}, "structure": {"cell": {"a": 3.99, "c": 5.579}, "sites": [["Cu", "1a", 0, 0, 0], ["Mn", "1c", 0.5, 0.5, 0.5], ["Se", "2g", 0, 0.5, 0.2368]], "relaxed_in": "r²SCAN", "starting_structure": "a calculated one from the Alexandria database"}, "ground_state": {"method": "r²SCAN", "program": "dft", "energy_above_hull_meV_per_atom": 30, "magnetic_order": "ferromagnetic"}, "notes_on_the_results": {"notes": ["The plasma frequency is 3.59 eV in the ab plane and 3.19 along c, with a root mean square of 3.47.", "The resistivity times λ is 20.0 × 10⁻¹⁶ Ω m² in the ab plane and 25.0 along c, with a harmonic mean of 21.5.", "The mean plasma frequency is 3.47 eV for the majority spin and 0.00 eV for the minority spin, which add in squares. In these sums the two spins have 0.43 and 0.00 states per eV and atom. With one relaxation time, the current's spin polarisation is 100%, in favour of the majority spin.", "The remaining notes are on the crystal's structure and ground state.", "The Mn ions lie on a symmetry axis and, by a rough count from the net moment, may have their d level partly filled, and no run started from a Jahn–Teller distortion that alternates from ion to ion. So r²SCAN could have missed a gap that needs such a distortion, or an order of the orbitals or charges."]}, "run_times": {"this_property": ["r²SCAN single point with band energies, 5 runs (4 atoms, 2,304 k-points, spin-polarised): from 9 s (bands at 90 k-points) to 42 s (bands at 320 k-points) on 16 vCPUs, summing to 1.9 min.", "BoltzTraP2, band interpolation and Boltzmann transport, 3 runs (4 atoms, 6 bands): from 5 s (90 irreducible k-points) to 6 s (531 irreducible k-points) on 4 vCPUs (AMD EPYC), summing to 17 s.", "Together these used 31 vCPU-minutes."]}}